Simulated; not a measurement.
{"formula": "Fe2(C2O4)(HPO4)2·2H2O", "space_group": "P-1", "property": "lattice thermal conductivity", "of": {"temperature_K": 300}, "method": {"name": "the phonons' Boltzmann equation with three-phonon, four-phonon and isotope scattering but none by spins, and wave-like tunnelling between branches, on forces from r²SCAN+U+rVV10", "program": "The DFT code, and phono3py 4.13, with our own scripts for the force constants, the four-phonon rates and the isotopes' scattering", "known_error": "In our test of r²SCAN+rVV10 near 300 K on 14 crystals of layers or chains, and none of molecules, it was typically a factor of 1.4 from the measured value, and mostly too high. None of those was a metal or a magnet, or held hydrogen. Our first tests had four-phonon rates from the quartic constants alone. With this record's method, on r²SCAN's or r²SCAN+rVV10's forces from the DFT code, 68 crystals' conductivities near 300 K lay a median of 12% above their measured values, and missed them by a factor of 1.3 on average. Most of those have no molecular ion."}, "notes": ["The conductivity is a mean over directions, for the perfect lattice as it is at 0 K, whether or not that survives to this temperature.", "The force constants were fitted to the forces in 142 randomly displaced supercells, with Born charges found by perturbation theory with PBEsol+U, on the crystal as relaxed in that, with a U of 3.5 eV on Fe.", "Across weak bonds the value is the least sure: in three layered crystals, other random supercells moved it by 11 to 24%, and the ratio of the best direction to the worst by up to 37%.", "The forces are those of the antiferromagnetic state that was calculated, at 0 K. Heat that the spins carry is left out, and so is their scattering of phonons. That scattering would lower the lattice's part, above all where the spins are disordered. In our test at 300 K, MnF₂, MnO and MnTe, and NiO and Fe₂O₃ with a U, came out at 0.7 to 1.4 times their measured conductivities, but Cr₂O₃ at 3.4 times.", "The strongest bonds set the cubic forces' share, which says little of a loosely held atom.", "The carriers' medians are weighted by the heat that each mode carries, and that of the free path needn't be the product of the other two. These medians follow whichever modes still carry the heat, so more scattering can raise them.", "The carriers' speed along a direction is only its part that way, and the figures that name no direction are of the mean.", "Branches are counted from the lowest at each wavevector.", "The phonons' mesh has 225 wavevectors, and a listed mode's share of the heat is that of all its equivalent wavevectors together. The modes nearest Γ also stand for the longer waves that the mesh misses, so their shares, and those of the lowest frequencies, depend on the mesh.", "Tunnelling between branches is in the conductivity, and is left out of the shares of the heat and of the medians.", "Hydrogen's zero-point motion is large, and its effect on the force constants is left out. In our test, r²SCAN gave LiH 1.5 times its measured conductivity, and NaH 3 times a pressed pellet's.", "An element's sites are numbered in the order in which the structure lists them.", "The heat capacity and the diffusivity too are the vibrations' alone.", "Wavevectors q are in the reciprocal axes of the conventional cell.", "The remaining notes are on the crystal's structure and ground state.", "In our tests on oxides, the gap in r²SCAN with a U missed measured ones by 0.5 eV on average, and was about as often too wide as too narrow.", "r²SCAN+U+rVV10 can choose the wrong magnetic order, or give one to a crystal that really has none."], "structure": {"cell": {"a": 4.989, "b": 7.555, "c": 7.571, "alpha": 96.14, "beta": 101.17, "gamma": 107.08}, "sites": [["Fe", "2i", 0.0369, 0.256, 0.2974], ["H", "2i", 0.2521, 0.0823, 0.607], ["H", "2i", 0.253, 0.4009, 0.9787], ["H", "2i", 0.4534, 0.9617, 0.671], ["C", "2i", 0.1251, 0.9735, 0.0533], ["P", "2i", 0.3564, 0.4553, 0.712], ["O", "2i", 0.2039, 0.8529, 0.9715], ["O", "2i", 0.2121, 0.6018, 0.6718], ["O", "2i", 0.2293, 0.0584, 0.2161], ["O", "2i", 0.229, 0.3375, 0.8521], ["O", "2i", 0.2529, 0.9545, 0.6183], ["O", "2i", 0.2973, 0.3077, 0.5418], ["O", "2i", 0.3174, 0.4509, 0.2065]], "relaxed_in": "r²SCAN+U+rVV10 (U = 2.5 eV on Fe)", "starting_structure": "a measured one from the Crystallography Open Database"}, "values": {"conductivity_W_per_m_K": 3.2, "conductivity_by_axis_W_per_m_K": {"a": 3.0, "b": 3.0, "c": 3.3}, "principal_conductivities_W_per_m_K": [2.2, 3.0, 4.5], "isotopically_pure_conductivity_W_per_m_K": 3.2, "conductivity_in_100_nm_grains_W_per_m_K": 2.4, "conductivity_by_axis_within_one_100_nm_grain_W_per_m_K": {"a": 2.2, "b": 2.3, "c": 2.6}, "frequency_below_which_heat_is_carried_in_100_nm_grains_cm-1": {"50%": 61, "90%": 209}, "percent_of_heat_by_the_lowest_three_branches_in_100_nm_grains": 69, "lattice_thermal_diffusivity_mm2_per_s": 1.4, "isochoric_heat_capacity_MJ_per_m3_K": 2.24, "heat_carriers": {"median_free_path_nm": 26, "median_speed_km_per_s": 2.9, "median_lifetime_ps": 8.4, "percent_of_heat_capacity_that_carries_half_the_heat": 0.68}, "heat_carriers_along_the_best_direction": {"median_speed_km_per_s": 2.3, "median_lifetime_ps": 8.6, "percent_of_heat_capacity_that_carries_half_the_heat": 0.46}, "heat_carriers_along_the_worst_direction": {"median_speed_km_per_s": 1.7, "median_lifetime_ps": 6.9, "percent_of_heat_capacity_that_carries_half_the_heat": 0.48}, "frequency_below_which_heat_is_carried_cm-1": {"50%": 55, "90%": 173}, "percent_of_heat_by_frequency_cm-1": {"0 to 50": 41, "50 to 100": 39, "100 to 150": 8, "150 to 200": 5, "200 to 250": 3, "250 to 300": 2, "over 300": 4}, "percent_of_heat_by_branch": {"1": 25, "2": 31, "3": 21, "4": 3, "5": 2, "6": 3, "7 to 78": 15}, "modes_that_carry_the_most_heat": [{"branch": 2, "at": "q = (1/9, 0, 0)", "equivalent_wavevectors": 2, "frequency_cm-1": 23, "speed_km_per_s": 3.7, "lifetime_ps": 46, "percent_of_heat": 4.8}, {"branch": 3, "at": "q = (1/9, 0, 0)", "equivalent_wavevectors": 2, "frequency_cm-1": 42, "speed_km_per_s": 5.0, "lifetime_ps": 17, "percent_of_heat": 3.3}, {"branch": 3, "at": "q = (0, 1/5, 0)", "equivalent_wavevectors": 2, "frequency_cm-1": 55, "speed_km_per_s": 5.9, "lifetime_ps": 9.8, "percent_of_heat": 3.1}, {"branch": 2, "at": "q = (1/9, −1/5, 0)", "equivalent_wavevectors": 2, "frequency_cm-1": 32, "speed_km_per_s": 3.3, "lifetime_ps": 27, "percent_of_heat": 2.7}, {"branch": 3, "at": "q = (1/9, −1/5, 0)", "equivalent_wavevectors": 2, "frequency_cm-1": 54, "speed_km_per_s": 5.0, "lifetime_ps": 11, "percent_of_heat": 2.6}, {"branch": 3, "at": "q = (1/9, 0, −1/5)", "equivalent_wavevectors": 2, "frequency_cm-1": 55, "speed_km_per_s": 5.5, "lifetime_ps": 8.9, "percent_of_heat": 2.3}, {"branch": 1, "at": "q = (0, 1/5, 0)", "equivalent_wavevectors": 2, "frequency_cm-1": 25, "speed_km_per_s": 2.7, "lifetime_ps": 33, "percent_of_heat": 2.2}, {"branch": 1, "at": "q = (0, 0, 1/5)", "equivalent_wavevectors": 2, "frequency_cm-1": 19, "speed_km_per_s": 2.8, "lifetime_ps": 30, "percent_of_heat": 2.1}], "heat_capacity_weighted_anharmonic_linewidth_percent_of_frequency": 3.2, "cubic_forces_at_classical_thermal_displacements_percent_of_harmonic": 15, "four_phonon_percent_of_heat_carrying_phonons_scattering": 10, "tunnelling_percent_of_conductivity": 11}, "ground_state": {"method": "r²SCAN+U+rVV10", "program": "dft", "energy_above_hull_meV_per_atom": 31, "magnetic_order": "antiferromagnetic"}, "notes_on_the_results": {"notes": ["The isotopes' scattering is by Tamura's formula, with each atom's density of modes from our own sum over 12,820 wavevectors, in place of phono3py's widths.", "The four-phonon rates are our own sum of the golden rule. Beside the quartic constants, their amplitude has the cubic ones in second order, which cancel much of the quartic term where stiff bonds swing.", "Resonances, which the three-phonon rates already count, are subtracted from the four-phonon ones, and a rate that then falls below zero is set to zero.", "The direction of the lowest principal value lies 39° from b.", "The mean conductivity may not be converged, since in the relaxation-time approximation it changes by 15% between a coarser mesh of phonons and this one.", "The value along b is rough, since in the relaxation-time approximation it changes by 30% between a coarser mesh of phonons and this one.", "The conductivity would be 10% higher without four-phonon scattering, and unchanged in the relaxation-time approximation.", "Our own correction for the longest sound waves, which phono3py's mesh samples poorly, gives 17% of the conductivity.", "The grains' walls are taken to scatter every phonon. The conductivity in grains includes 0.36 W/(m K) of tunnelling, which was calculated again with the walls' scattering added to the modes' widths. The values by axis within one grain include tunnelling.", "Tunnelling isn't calculated again for the mean values without four-phonon scattering and with one isotope of each element, but is held at 0.36 W/(m K).", "By the fitted force constants, the lowest optical mode at Γ is 82 cm⁻¹, with 71% of its kinetic energy on O (29% on O4 and 23% on O2), 14% on P and 12% on Fe; and the lowest mode of the waves that double the cell, at q = (0, 0, 1/2), is 41 cm⁻¹, with 53% of its kinetic energy on O (12% on O4 and 12% on O2), 27% on Fe and 18% on P. A mode can be low because its atoms are heavy, so these shares needn't show which atom is held most loosely.", "A separate calculation of its harmonic spectrum, by frozen waves, found no imaginary mode at its own wavevectors."]}, "run_times": {"this_property": ["Drawing of randomly displaced supercells: 6 s on 4 vCPUs (AMD EPYC).", "r²SCAN+U+rVV10 single point, 146 runs (spin-polarised): from 12 s (78 atoms, 4 k-points) to 80 s (130 atoms, 6 k-points) on 16 vCPUs (Intel Xeon), summing to 83 min.", "PBEsol+U single point (26 atoms, 40 k-points, spin-polarised): 15 s on 16 vCPUs (Intel Xeon).", "PBEsol+U relaxation, 2 runs (26 atoms, spin-polarised): 48 s (40 k-points, 10 steps) and 69 s (160 k-points, 2 steps) on 16 vCPUs (Intel Xeon).", "PBEsol+U single point with band energies, 2 runs (26 atoms, 160 k-points, spin-polarised): 63 s (bands at 155 k-points) and 65 s (bands at 85 k-points) on 16 vCPUs (Intel Xeon).", "PBEsol+U DFPT permittivity and Born charges with their ground state (26 atoms, 60 k-points, further k-points of its own for the field's response, spin-polarised): 69 s on 16 vCPUs (Intel Xeon).", "phono3py and our own script, phonon Boltzmann transport with three-phonon scattering and randomly sampled four-phonon processes, after a fit of force constants to given forces (26 atoms, 225 three-phonon q-points): 42 min on 16 vCPUs (AMD EPYC).", "Together these used 35 vCPU-hours."]}}